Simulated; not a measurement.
{"material": "amorphous As₄₄Ga₂₀Se₃₆", "nominal_atomic_percent": {"As": 44.0, "Ga": 20.0, "Se": 36.0}, "how_its_cells_were_made": "A learned potential (a NEP) cooled 6 melts of about 100 atoms (starting temperature 1200 K) at 0.7 K/ps, under 0.3 GPa, and another, PET-MAD, annealed them. VASP, in r²SCAN+rVV10 without spin, then relaxed each glass's atoms and volume at 0 K. The melts were cooled under a load, which was chosen to bring six trial glasses near their measured densities. So fast a quench leaves more disorder than a real glass has, and the composition may really crystallise or unmix.", "cell": "Number 6 of 6. One cell's values scatter about the glass's.", "atoms_in_the_cell": {"As": 44, "Ga": 20, "Se": 36}, "structure": {"method": "A learned potential's quench, last relaxed in r²SCAN+rVV10 by our DFT code.", "cubic_cell_side_angstrom": 13.825, "positions_angstrom": {"As": [[1.62, 2.49, 2.26], [6.4, 0.5, 11.1], [13.4, 4.58, 10.44], [1.33, 2.09, 8.54], [2.07, 4.71, 10.65], [7.11, 1.37, 13.32], [12.34, 5.22, 4.65], [13.12, 3.45, 8.29], [5.91, 12.08, 12.09], [8.86, 8.0, 13.27], [11.14, 7.04, 13.05], [5.97, 13.22, 0.52], [2.13, 13.01, 1.57], [10.25, 5.24, 0.71], [1.27, 9.4, 0.67], [3.1, 10.97, 0.65], [8.3, 6.65, 1.51], [3.48, 12.34, 12.3], [7.19, 10.5, 5.29], [1.05, 1.1, 10.87], [9.12, 13.79, 12.84], [10.73, 1.6, 13.64], [2.67, 2.61, 11.99], [7.71, 8.08, 5.04], [13.82, 3.31, 13.63], [4.33, 1.58, 10.37], [7.42, 9.48, 1.66], [9.18, 10.35, 0.13], [4.07, 9.57, 3.21], [6.47, 8.34, 11.82], [0.33, 13.17, 13.65], [13.22, 10.85, 13.79], [3.71, 0.41, 0.05], [1.37, 4.98, 2.63], [2.9, 13.45, 10.09], [12.32, 7.69, 5.08], [9.15, 8.4, 3.05], [12.29, 0.27, 1.21], [0.4, 5.64, 0.47], [6.2, 11.02, 3.12], [11.26, 10.22, 1.59], [11.99, 3.18, 12.0], [9.39, 11.55, 4.72], [12.98, 2.52, 1.99]], "Ga": [[5.15, 13.71, 6.68], [9.11, 13.22, 6.47], [12.78, 10.26, 11.42], [1.66, 13.78, 5.15], [11.23, 1.86, 8.42], [6.14, 3.53, 2.42], [2.1, 7.77, 5.98], [12.61, 12.98, 6.25], [1.83, 8.37, 12.29], [3.69, 10.78, 6.66], [7.4, 6.59, 9.44], [3.76, 5.52, 2.32], [9.39, 6.01, 7.27], [1.53, 9.75, 9.6], [10.88, 11.76, 9.1], [13.74, 5.37, 6.67], [9.23, 0.42, 10.38], [9.88, 4.29, 11.02], [4.21, 2.69, 4.9], [7.53, 1.02, 3.72]], "Se": [[5.13, 1.31, 3.08], [4.93, 4.34, 0.59], [6.02, 6.09, 11.35], [5.08, 4.86, 4.31], [7.33, 0.96, 6.12], [3.77, 12.57, 4.92], [13.67, 12.67, 4.13], [1.52, 9.86, 7.2], [2.35, 5.95, 12.76], [10.36, 4.46, 5.79], [11.01, 0.98, 6.18], [9.94, 6.33, 9.78], [12.1, 8.01, 1.27], [10.51, 10.29, 10.92], [4.28, 2.06, 7.17], [9.48, 8.32, 6.63], [8.42, 2.96, 2.65], [7.25, 8.99, 9.72], [0.74, 8.0, 4.04], [11.89, 10.95, 7.15], [4.39, 8.65, 5.5], [4.56, 7.73, 1.75], [8.58, 12.5, 8.74], [8.85, 13.03, 2.89], [0.88, 13.75, 7.47], [2.28, 5.61, 6.94], [5.14, 11.88, 8.21], [11.7, 0.09, 10.03], [7.08, 5.37, 7.48], [0.4, 11.73, 10.24], [1.74, 2.37, 4.68], [12.74, 7.44, 7.44], [8.56, 4.44, 12.99], [13.8, 8.13, 10.72], [3.51, 9.32, 10.89], [9.08, 2.64, 9.34]]}}, "density": {"method": "The volume that VASP's r²SCAN+rVV10 gave after the learned potential's quench.", "known_error": "It was about 4% under the measured density in 32 chalcogenide glasses and films.", "g_per_cm3": 4.74}, "thermal_conductivity": {"method": "Calculated by the harmonic theory of Allen and Feldman, in r²SCAN+rVV10 without spin, by our plane-wave PAW DFT code. That relaxed the cell's atoms again at its volume, to 0.003 eV/Å, and found its force constants by perturbation theory, at 420 eV and Γ. They were interpolated to 4×4×4 wavevectors. The long-ranged forces of the Born charges are left out in this cell, where the filled and empty levels at that k-point, which may be a defect's, lie within 0.5 eV, and the levels there are smeared by 0.05 eV. A mode's diffusivity sums its couplings to the others by the heat flux, and we gave that sum's delta function a Gaussian's standard deviation of 0.49 meV, which is four spacings of the lower half of the modes. The modes have Bose–Einstein statistics, and the structure is frozen at every temperature. Anharmonicity, the long free paths of sound waves, any electrons' heat and a film's interfaces are left out.", "known_error": "It usually reads low, and it failed its check on changes. For about 35 chalcogenide glasses and films at room temperature, it gave a median of about 0.75 of the measured value, and 0.6 to 1.15 for eight in ten. Most bulk selenides read about 0.7, as did Ge₂Sb₂Te₅, the best-measured film, while one laboratory's films and two Te-rich glasses mostly read high. It followed the changes among bulk Ge–Ga–Se glasses, but among like tellurides it did worse than assuming none. Other temperatures are unchecked, and many such glasses soften or crystallise below 600 K.", "at_300_k_w_per_m_k": 0.173, "along_x_y_and_z_at_300_k_w_per_m_k": [0.188, 0.169, 0.161], "by_temperature_w_per_m_k": {"100 K": 0.151, "150 K": 0.163, "200 K": 0.169, "250 K": 0.171, "300 K": 0.173, "400 K": 0.174, "500 K": 0.175, "600 K": 0.176}}, "run_times": ["r²SCAN+rVV10 relaxation, perturbation theory and Allen–Feldman sums in our DFT code (100 atoms): 3,242 s on 16 vCPUs (AMD EPYC)."]}